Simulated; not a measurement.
{"formula": "C15H17Cl2NO2", "space_group": "P-1", "property": "band gap", "method": {"name": "HSE06, without phonons or spin–orbit coupling, but for the values that name the coupling", "program": "dft", "known_error": ""}, "notes": ["Coordinates of k are in the reciprocal axes of the conventional cell."], "structure": {"cell": {"a": 8.406, "b": 9.664, "c": 9.773, "alpha": 89.15, "beta": 112.7, "gamma": 104.58}, "sites": [["C", "2i", -0.0088, 0.0661, 0.1793], ["C", "2i", 0.0298, 0.6885, 0.843], ["C", "2i", 0.0516, 0.8044, 0.4537], ["C", "2i", 0.1041, 0.8321, 0.8365], ["C", "2i", 0.1465, 0.3556, 0.1692], ["C", "2i", 0.1655, 0.1129, 0.1881], ["C", "2i", 0.2026, 0.3258, 0.7681], ["C", "2i", 0.2276, 0.4693, 0.6964], ["C", "2i", 0.2248, 0.5122, 0.1718], ["C", "2i", 0.2561, 0.2697, 0.5666], ["C", "2i", 0.2459, 0.2564, 0.1845], ["C", "2i", 0.2686, 0.4327, 0.5622], ["C", "2i", 0.3773, 0.3027, 0.8819], ["C", "2i", 0.4359, 0.2399, 0.6572], ["C", "2i", 0.4829, 0.6933, 0.182], ["H", "2i", 0.0671, 0.0448, 0.8097], ["H", "2i", 0.0787, 0.7109, 0.5155], ["H", "2i", 0.1048, 0.6099, 0.8556], ["H", "2i", 0.0954, 0.897, 0.5348], ["H", "2i", 0.1054, 0.3146, 0.819], ["H", "2i", 0.1029, 0.5013, 0.658], ["H", "2i", 0.1324, 0.8251, 0.3874], ["H", "2i", 0.1699, 0.4535, 0.4582], ["H", "2i", 0.1999, 0.2133, 0.4555], ["H", "2i", 0.3319, 0.5566, 0.7742], ["H", "2i", 0.3476, 0.1967, 0.9216], ["H", "2i", 0.3834, 0.2902, 0.1957], ["H", "2i", 0.3998, 0.4953, 0.5696], ["H", "2i", 0.3823, 0.7453, 0.1124], ["H", "2i", 0.4344, 0.3817, 0.9785], ["H", "2i", 0.4134, 0.1236, 0.6598], ["H", "2i", 0.4685, 0.7232, 0.3948], ["O", "2i", 0.1478, 0.6023, 0.1741], ["O", "2i", 0.3893, 0.5412, 0.173], ["N", "2i", 0.1359, 0.214, 0.6435], ["Cl", "2i", 0.2881, -0.0116, 0.2095], ["Cl", "2i", 0.3216, 0.8865, 0.8472]], "relaxed_in": "r²SCAN+rVV10", "starting_structure": "a measured one from the Crystallography Open Database"}, "values": {"band_gap_eV": 3.51, "gap_type": "indirect, but nearly direct", "valence_top_at": "Γ", "conduction_bottom_at": "zone-boundary point k = (0.5, 0, 0)", "least_direct_gap_eV": 3.53, "least_direct_gap_at": "zone-boundary point k = (0.5, 0, 0)", "band_gap_with_spin_orbit_eV": 3.51}, "ground_state": {"method": "r²SCAN+rVV10", "program": "dft", "energy_above_hull_meV_per_atom": 217, "band_gap_eV": 2.45, "magnetic_order": "none"}, "notes_on_the_results": {"notes": ["Spin–orbit coupling doesn't change the gap in r²SCAN on this structure, and so is taken not to change HSE06's.", "The remaining notes are on the crystal's structure and ground state.", "Its volume ends 7% smaller than in the measured structure from which it began. The calculation leaves out thermal and zero-point expansion."]}, "run_times": {"this_property": ["HSE06 single point with band energies (74 atoms, 18 k-points, bands at 6 k-points): 47 s on 32 vCPUs (Intel Xeon).", "r²SCAN single point, 2 runs (74 atoms): 12 s (18 k-points) and 79 s (60 k-points) on 16 vCPUs.", "r²SCAN single point with band energies, 2 runs (74 atoms, 18 k-points): 25 s (bands at 69 k-points) and 41 s (bands at 44 k-points) on 16 vCPUs.", "r²SCAN+SOC single point with band energies (74 atoms, 18 k-points, with a search for the band edges over many further k-points): 21 s on 16 vCPUs (AMD EPYC).", "Together these used 73 vCPU-minutes.", "Of these, the runs added for a study of the band edges with spin–orbit coupling (methods run: r²SCAN, r²SCAN+SOC) used 47 vCPU-minutes.", "A calculation may also rest on runs that weren't added for it."]}}